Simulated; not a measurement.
{"subject": "Diffusion of one Cu adatom at a B step (with a triangular microfacet) of Co(0001)", "series": ["Adatoms at a B step (with a triangular microfacet) of Co(0001), in which the adatom changes", "Cu adatoms at a B step (with a triangular microfacet) of metals' close-packed faces, in which the substrate's metal changes"], "substrate": "The cell has Co₁₀₈ and one adatom, in 7.55 × 17.90 Å at 90°, and is 24.6 Å high. It was cut from the hcp crystal (a = 2.516 Å in RPBE, and r²SCAN+rVV10's c/a of 1.626), with close-packed rows along x, and its lowest 54 atoms are held. The slab is the vicinal (1 0 -1 8) face, whose straight steps have no kinks and lie only four or five rows apart. In RPBE the slab's moments of over 0.3 μB are all parallel. The clean slab was relaxed in each semilocal method, also from one random shake, which found nothing lower by over 0.02 eV. No other reconstruction was tried, whatever the real face does.", "method": {"RPBE": "Plane-wave PAW in the DFT code, with a cutoff of 420 eV (the middle of a smooth one), 4 × 2 k-points shifted off Γ, Gaussian smearing of 0.15 eV extrapolated to zero, and a dipole correction. Spin is collinear, with a free moment. Each site and saddle is converged to 0.03 eV/Å on DFT's own forces, and each saddle's DFT curvature along its path is negative or nearly zero, unless a doubt says otherwise. Forces had an SCF tolerance of 1e-6 eV an atom, which is looser than the default. Each energy had the default, and the program's search for lower electronic states. In a magnetic slab that search keeps the order of the slab's moments.", "r²SCAN+rVV10": "Converged in the same way at its own lattice constant (-2.1%), with a cutoff of 510 eV. RPBE's points didn't give its barriers, so it had a search of its own, from those paths.", "search": "The learned potential PET-OMat-S v1.0.0, corrected to this case's 39 RPBE points, proposed the structures. From 16 unlike places it found 8 sites and traced 5 paths between sites, and 3 exchanges with one surface atom, of which DFT followed the lowest if it came within about 0.6 eV of the hops. Every energy here is DFT's, but which sites a saddle joins, and the stability of each point in other directions, rest on that corrected potential.", "left_out": "The energies have no zero-point or thermal part, and no spin–orbit coupling. The cell is neutral, and the surface has no defects but those named."}, "known_errors": ["Against 5 measured barriers along steps, r²SCAN+rVV10's median error is 35% (0.27 eV), and against 10 measured Ehrlich–Schwoebel barriers it is 0.15 eV (120% of their mean size), with 0.68 eV the worst. PBEsol's are 39% and 136%, and RPBE's 30% and 98%. Always guessing the median measured value would err by 18% and 0.05 eV (44%), so both miss our marks. It was noticed afterwards that one measured descent probably counts from a trap at the step's brink. Counted so, r²SCAN+rVV10's median error falls to 0.10 eV (85%), which still misses. Real steps have kinks, at which descent can be easier. On flat faces, mostly of metals, r²SCAN+rVV10's barriers have a median error of 26% against 87 measurements, which misses our mark of 20%.", "Against 26 measured adsorption energies of metal atoms, nearly all on metals, r²SCAN+rVV10's median error is 26% (0.53 eV; always guessing the measured median gives 15%), and it binds too strongly in 21. That misses our mark of 10%.", "A harder search from other starts, begun on another potential, was made for 7 random cases of this sort (1 slower one had not ended, and may do worse). It changed none of 27 barriers by over 0.03 eV, and 1 more had a value in only one of the searches. Rearranged structures are only met by chance, and it met one over 0.1 eV below the usual search's lowest in none of those cases.", "In 4 random cases at steps, one more layer with a finer k-mesh and more vacuum changed barriers by a mean of 0.02 eV (4% of their mean size) and at most 0.05 eV, and adsorption energies by a mean of 0.01 eV (1% or less of their mean size) and at most 0.01 eV. It changed one case's Ehrlich–Schwoebel barriers by more, from +0.09 to -0.06 eV by a hop, and from -0.07 to -0.16 by exchange. Wider terraces weren't tried. "], "meanings": "An adsorption energy is from the clean slab and the free atom, and is negative where the atom binds. The terrace's hop runs along the step, between the first and second rows behind the edge's own. A barrier for descending counts from the lowest site at the brink, or from the terrace's if the brink has none. An Ehrlich–Schwoebel barrier is the descent's saddle less that of the terrace's hop. In an exchange the adatom takes the place of an atom of the edge, and pushes it out to the step's foot. Exchange on the terrace and along the foot isn't covered, though on some (100) faces it is the terrace's easier move.", "doubts": ["Some of these results are doubtful; see the notes after them."], "energies_eV": {"barrier for hopping on the terrace": {"RPBE": 0.051, "r²SCAN+rVV10": 0.053}, "barrier for hopping along the step's foot": {"RPBE": 0.29, "r²SCAN+rVV10": 0.247}, "barrier for descending by a hop": {"RPBE": 0.449, "r²SCAN+rVV10": 0.514}, "Ehrlich–Schwoebel barrier, by a hop": {"RPBE": 0.394, "r²SCAN+rVV10": 0.483}, "barrier for descending by exchange": {"RPBE": 0.438, "r²SCAN+rVV10": 0.131}, "Ehrlich–Schwoebel barrier, by exchange": {"RPBE": 0.384, "r²SCAN+rVV10": 0.101}, "energy at the step's foot, from the terrace": {"RPBE": -0.414, "r²SCAN+rVV10": -0.537}, "adsorption energy at the step's foot": {"RPBE": -2.941, "r²SCAN+rVV10": -3.885}}, "rates_per_second": {"about": "At 25, 100, 250 and 400 °C, for crossing one copy of that saddle from the site that its barrier counts from, by transition-state theory with no tunnelling or recrossing. Every method takes RPBE's prefactors, which treat the adatom alone, on a held slab, as a quantum harmonic oscillator. The prefactors haven't been checked against measurements, and an error of 0.1 eV in a barrier changes a rate 49-fold at 25 °C and 5.6-fold at 400 °C.", "hopping on the terrace": {"prefactor": "1.6e12, 1.6e12, 1.6e12, 1.6e12 (from vibrations of 2.1, 2.2 and 5.2 THz at the site, and 2.8 and 5.3 THz across the saddle)", "RPBE": "2.2e11, 3.3e11, 5.2e11, 6.7e11", "r²SCAN+rVV10": "2.0e11, 3.1e11, 4.9e11, 6.4e11"}, "hopping along the step's foot": {"prefactor": "1.8e12, 1.8e12, 1.8e12, 1.8e12 (from vibrations of 2.3, 3.6 and 4.8 THz at the site, and 4.5 and 4.8 THz across the saddle)", "RPBE": "2.2e7, 2.2e8, 2.9e9, 1.2e10", "r²SCAN+rVV10": "1.2e8, 8.3e8, 7.5e9, 2.5e10"}, "descending by a hop": {"prefactor": "1.6e12, 1.6e12, 1.6e12, 1.6e12 (from vibrations of 2.0, 2.2 and 5.2 THz at the site, and 2.9 and 5.0 THz across the saddle)", "RPBE": "4.1e4, 1.4e6, 7.5e7, 6.9e8", "r²SCAN+rVV10": "3.2e3, 1.8e5, 1.8e7, 2.2e8"}, "descending by exchange": {"prefactor": "1.6e12, 1.6e12, 1.6e12, 1.6e12 (assumed to be that for hopping on the terrace, so these rates may be tenfold off or more)", "note": "The barrier is under 3 kT from 250 °C in r²SCAN+rVV10. The motion is then no longer by separate hops, and the rate is only a scale.", "RPBE": "6.3e4, 1.9e6, 9.7e7, 8.4e8", "r²SCAN+rVV10": "9.8e9, 2.7e10, 8.8e10, 1.7e11"}}, "sites_and_saddles_in_RPBE": {"terrace site": {"nearest_neighbours_A": "1 Co at 2.43, 2 Co at 2.44", "distance_beyond_the_edge's_row_A": -3.56, "height_over_the_edge's_row_A": 2.03, "most_displaced_atom_of_the_slab": "Co, by 0.02 Å", "adatom's_Bader_charge_e": -0.01, "adatom's_Hirshfeld_moment_muB_along_the_top_layer's": 0.09, "change_in_the_work_function_eV": -0.21, "atoms_around_the_adatom_A": "Cu 0.00 0.00 0.00; Co 0.00 1.85 -1.57; Co 1.27 -0.28 -2.06; Co -1.27 -0.28 -2.06; Co 2.51 1.83 -1.57; Co -2.51 1.83 -1.57; Co 0.00 -2.39 -2.54; Co 0.00 0.89 -3.83"}, "saddle on the terrace": {"energy_over_the_terrace_site_eV": 0.051, "nearest_neighbours_A": "1 Co at 2.37, 1 Co at 2.38, 1 Co at 2.84", "distance_beyond_the_edge's_row_A": -3.19, "height_over_the_edge's_row_A": 2.03, "most_displaced_atom_of_the_slab": "Co, by 0.08 Å", "adatom's_Bader_charge_e": 0.0, "adatom's_Hirshfeld_moment_muB_along_the_top_layer's": 0.07, "change_in_the_work_function_eV": -0.21, "adatom's_rough_share_of_the_motion_along_the_path": 0.98, "atoms_around_the_adatom_A": "Cu 0.00 0.00 0.00; Co -0.67 1.52 -1.69; Co 0.64 -0.65 -2.20; Co 1.84 1.44 -1.62; Co -1.86 -0.62 -2.10; Co 0.62 3.57 -1.25; Co 3.15 -0.63 -2.15; Co -0.63 -2.75 -2.64; Co -3.17 1.48 -1.67; Co -0.64 0.53 -3.93"}, "site at the brink": {"energy_over_the_terrace_site_eV": -0.003, "nearest_neighbours_A": "2 Co at 2.44, 1 Co at 2.46", "distance_beyond_the_edge's_row_A": -1.39, "height_over_the_edge's_row_A": 2.01, "most_displaced_atom_of_the_slab": "Co, by 0.02 Å", "adatom's_Bader_charge_e": -0.03, "adatom's_Hirshfeld_moment_muB_along_the_top_layer's": 0.08, "change_in_the_work_function_eV": -0.18, "atoms_around_the_adatom_A": "Cu 0.00 0.00 0.00; Co 1.27 -0.29 -2.06; Co -1.28 -0.29 -2.06; Co 0.00 1.82 -1.66; Co 0.00 -2.38 -2.53; Co 2.51 1.81 -1.62; Co -2.51 1.81 -1.62; Co 0.00 0.90 -3.83"}, "saddle of the descent by a hop": {"energy_over_the_terrace_site_eV": 0.445, "nearest_neighbours_A": "2 Co at 2.38", "distance_beyond_the_edge's_row_A": 1.15, "height_over_the_edge's_row_A": 1.66, "most_displaced_atom_of_the_slab": "Co, by 0.05 Å", "adatom's_Bader_charge_e": -0.06, "adatom's_Hirshfeld_moment_muB_along_the_top_layer's": 0.14, "change_in_the_work_function_eV": -0.12, "adatom's_rough_share_of_the_motion_along_the_path": 0.99, "atoms_around_the_adatom_A": "Cu 0.00 0.00 0.00; Co -1.30 -0.73 -1.85; Co 1.30 -0.73 -1.85; Co 0.00 0.51 -3.52; Co 0.00 -2.82 -2.29; Co 1.26 2.61 -3.10; Co -1.26 2.61 -3.10; Co 3.77 -0.73 -1.87"}, "saddle of the descent by exchange": {"energy_over_the_terrace_site_eV": 0.435, "nearest_neighbours_A": "1 Co at 2.36, 2 Co at 2.42, 2 Co at 2.69", "distance_beyond_the_edge's_row_A": -0.44, "height_over_the_edge's_row_A": 1.12, "most_displaced_atom_of_the_slab": "Co, by 1.56 Å, with its neighbours 2 Co at 2.31, 1 Co at 2.34, 1 Cu at 2.36 Å", "adatom's_Bader_charge_e": -0.14, "adatom's_Hirshfeld_moment_muB_along_the_top_layer's": 0.04, "change_in_the_work_function_eV": -0.02, "adatom's_rough_share_of_the_motion_along_the_path": 0.5, "atoms_around_the_adatom_A": "Cu 0.00 0.00 0.00; Co 0.00 2.23 -0.80; Co -1.28 -1.48 -1.42; Co 1.28 -1.48 -1.42; Co 2.42 0.68 -0.96; Co -2.42 0.68 -0.96; Co 0.00 -0.21 -3.09; Co -1.28 1.93 -2.70; Co 1.28 1.93 -2.70; Co 0.00 -3.55 -1.91; Co -2.51 -0.23 -3.18; Co 2.51 -0.23 -3.18"}, "site at the step's foot": {"energy_over_the_terrace_site_eV": -0.414, "nearest_neighbours_A": "1 Co at 2.45, 2 Co at 2.52, 2 Co at 2.56", "distance_beyond_the_edge's_row_A": 2.24, "height_over_the_edge's_row_A": 0.08, "most_displaced_atom_of_the_slab": "Co, by 0.03 Å", "adatom's_Bader_charge_e": -0.04, "adatom's_Hirshfeld_moment_muB_along_the_top_layer's": 0.07, "change_in_the_work_function_eV": -0.05, "atoms_around_the_adatom_A": "Cu 0.00 0.00 0.00; Co 0.01 -0.93 -2.27; Co -1.26 1.20 -1.82; Co 1.28 1.20 -1.81; Co -1.26 -2.15 -0.57; Co 1.27 -2.15 -0.57; Co -2.51 -0.92 -2.24; Co 2.53 -0.92 -2.24; Co 0.01 3.29 -1.34; Co 0.01 0.93 -3.91"}, "saddle along the step's foot": {"energy_over_the_terrace_site_eV": -0.124, "nearest_neighbours_A": "1 Co at 2.34, 1 Co at 2.37, 2 Co at 2.68", "distance_beyond_the_edge's_row_A": 2.22, "height_over_the_edge's_row_A": 0.11, "most_displaced_atom_of_the_slab": "Co, by 0.16 Å", "adatom's_Bader_charge_e": 0.02, "adatom's_Hirshfeld_moment_muB_along_the_top_layer's": 0.07, "change_in_the_work_function_eV": -0.07, "adatom's_rough_share_of_the_motion_along_the_path": 0.95, "atoms_around_the_adatom_A": "Cu 0.00 0.00 0.00; Co 0.00 1.30 -1.95; Co 0.00 -2.29 -0.61; Co -1.24 -0.88 -2.20; Co 1.24 -0.88 -2.21; Co -2.50 1.22 -1.81; Co 2.50 1.22 -1.81; Co 2.50 -2.13 -0.58; Co -2.50 -2.13 -0.57; Co -1.26 3.34 -1.38; Co 1.26 3.34 -1.38; Co 0.00 -3.07 -2.82"}}, "clean_surface": {"work_function_eV": {"RPBE": 4.44, "r²SCAN+rVV10": 4.71}, "largest_Hirshfeld_moment_of_an_atom_muB": {"RPBE": 1.9, "r²SCAN+rVV10": 2.01}}, "free_atom": {"moment_muB": {"RPBE": 1.0, "r²SCAN+rVV10": 1.0}}, "notes_on_the_results": {"doubts": ["The separate search in r²SCAN+rVV10 gave a lower barrier for descending by exchange. Its saddle isn't quite RPBE's, so the difference may be a missed path's, and not the functional's."]}, "run_times": ["r²SCAN+rVV10 relaxation of a bulk metal in the DFT code (2 atoms): 14 s on 8 vCPUs (AMD EPYC).", "r²SCAN+rVV10 relaxation of a clean slab (108 atoms): 947 s on 16 vCPUs (AMD EPYC).", "RPBE relaxation of a bulk metal in the DFT code (2 atoms): 13 s on 8 vCPUs (AMD EPYC).", "RPBE relaxation of a clean slab, 2 runs (108 atoms): 73 to 461 s each on 16 vCPUs (AMD EPYC).", "search for sites and paths on the learned potential PET-OMat-S v1.0.0 (109 atoms): 199 s on 8 vCPUs (AMD EPYC).", "RPBE single points that steer the search in the DFT code, 9 runs (109 atoms): 109 to 487 s each on 16 vCPUs (AMD EPYC, Intel Xeon).", "search for sites and paths on the learned potential PET-OMat-S v1.0.0, corrected to the DFT points so far, 7 runs (109 atoms): 226 to 438 s each on 8 vCPUs (AMD EPYC, Intel Xeon).", "RPBE points that settle a minimum, and its search for lower states, in the DFT code, 4 runs (109 atoms): 302 to 734 s each on 16 vCPUs (AMD EPYC, Intel Xeon).", "RPBE points that settle a saddle, and its search for lower states, in the DFT code, 4 runs (109 atoms): 571 to 802 s each on 16 vCPUs (AMD EPYC, Intel Xeon).", "RPBE single point of a clean slab, with the search for lower states, in the DFT code (108 atoms): 435 s on 16 vCPUs (AMD EPYC).", "RPBE states of a free atom in the DFT code (1 atoms): 11 s on 8 vCPUs (AMD EPYC).", "RPBE single points for the adatom's vibrations in the DFT code, 6 runs (109 atoms): 499 to 1,803 s each on 16 vCPUs (AMD EPYC, Intel Xeon).", "r²SCAN+rVV10 single point of a clean slab, with the search for lower states, in the DFT code (108 atoms): 1,013 s on 16 vCPUs (AMD EPYC).", "r²SCAN+rVV10 states of a free atom in the DFT code (1 atoms): 30 s on 8 vCPUs (AMD EPYC).", "r²SCAN+rVV10 points that settle a minimum, and its search for lower states, in the DFT code, 3 runs (109 atoms): 506 to 1,642 s each on 32 vCPUs (AMD EPYC, Intel Xeon).", "r²SCAN+rVV10 points that settle a saddle, and its search for lower states, in the DFT code, 4 runs (109 atoms): 677 to 1,596 s each on 32 vCPUs (AMD EPYC, Intel Xeon).", "r²SCAN+rVV10 single points that steer the search in the DFT code, 2 runs (109 atoms): 436 to 469 s each on 16 vCPUs (AMD EPYC).", "r²SCAN+rVV10 points that settle a minimum, and its search for lower states, in the DFT code (109 atoms): 1,062 s on 16 vCPUs (AMD EPYC)."]}